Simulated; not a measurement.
{"material": "amorphous SiO₂/largely crystalline HfO₂ with an oxide layer of 50% Dy and 50% Hg", "family": "dipole layers between amorphous silica and largely crystalline hafnia", "design": {"dopant": "Hg", "codopant": "Dy", "share": 50}, "added_cations_1e14_per_cm2": {"Dy": 3.63, "Hg": 3.63}, "method": "Learned potentials made this structure. NEP89 quenched the two films, and PET-MAD relaxed them, and then, with every mass set to 25 u, melted the middle of the stack at 5000 K, held it at 3200 K for 4.5 ps, cooled it to 1400 K in 9 ps and then to 100 K, and relaxed it. r²SCAN in our DFT code at 500 eV (PAW, Γ point, dipole correction) then relaxed it for up to 12 steps, towards 0.12 eV/Å. Atoms tagged 0 stayed where the potentials put them, and those tagged 2 moved as one body. The undoped stacks' and crystalline oxides' values were calculated beforehand in our DFT code, with the same PAW files. A threshold shift is the vacuum step of a blank, which is the same stack with a layer of HfO₂, less this stack's. The learned potential is poor for open 4f shells, so it melted Y in place of Dy, and only the DFT relaxation tells the two apart. There Dy is trivalent, with its 4f electrons held in the core, so their levels are left out of the gap.", "check_against_measurements": "This method missed its check: for six elements, differences between mean shifts were 0.32 V off, where 0.25 was allowed and predicting no change gives 0.44. That supports a large change's direction, and not its size. The other quantities are unchecked. Measured with Dy alone, in other stacks: about −0.25 V from a 1 nm cap, of which an unknown share reached the interface (Van Elshocht et al., Journal of Vacuum Science and Technology B 27, 209, 2009). No measured shift was compared for Hg.", "limits": "There is no silicon channel, gate metal or fixed charge, and the layer was put at the interface by hand. The potentials have no explicit long-range electrostatics. PET-MAD's energies favour large dipoles more than r²SCAN's do, so it probably exaggerates differences between layers. The slab's free faces can set its gap. The melt's height is fixed by an assumed volume for each oxide, which the added thickness mostly repeats.", "note": "This is one small glass. Its step scatters from glass to glass by 0.6 to 1.2 V, depending on the layer, so only the mean of many is a prediction. A state's shares are as our DFT code divides it among the atoms, and another division would give other shares.", "caution": "Some of these results are doubtful; see the notes after them.", "zero_of_the_shifts": "The blank only adds HfO₂ to HfO₂, which should shift nothing, yet its vacuum step lies 0.26 ± 0.05 V from that of the stack with no layer, for an unknown cause. So the zero of these shifts is unsure by about that much, and those from the blank were mostly more negative than the measured ones.", "r2SCAN": {"vacuum_step_hafnia_less_silica_eV": 0.471, "slab_gap_eV": 1.222, "highest_filled_state_shares": {"O": 0.94, "Si": 0.0, "Hf": 0.04, "Dy": 0.01, "Hg": 0.0}, "lowest_empty_state_shares": {"O": 0.34, "Si": 0.02, "Hf": 0.0, "Dy": 0.0, "Hg": 0.63}, "threshold_shift_V": -0.925, "largest_force_left_eV_per_angstrom": 11.046, "dopants": {"Dy": {"effective_coordination_number": 5.68, "oxygen_bond_angstrom": 2.27, "share_of_its_oxygens_on_Si": 0.45, "share_of_its_oxygens_on_Hf": 0.7}, "Hg": {"effective_coordination_number": 1.98, "oxygen_bond_angstrom": 2.163, "share_of_its_oxygens_on_Si": 1.0, "share_of_its_oxygens_on_Hf": 0.17}}, "Si_O_Si_bridges": 40, "oxygens_on_one_Si": 16, "O_O_bonds": 1}, "structure_from_the_learned_potentials": {"cell_angstrom": [10.5, 10.5, 29.0], "elements": "O O Si Si Si O O O Si O O Si O O Si O Si O Si Si O O O O O Si O Si O O O O Si O Si Si O O Si O O O O Si O O O O O O Si O O Si O O O O O O Si O Si O Si Si O O O Si Si O O O O O O O Hf O O Hf O Hf O Hf Hf O Hf O Hf Hf O O Hf O O O Hf O O O O O O Hf O O Hf O O Hf O O Hf O Hf O Hf O Hf Hf Hf O Hf O Hf O O O Hf O O O O O O O O O Hf O O Hf O O Dy O Hg O Hg O Dy Dy Dy Hg O Hg O O O O", "tags": "111000111001100110111010000111100000001000100111101011110011111010111000221111211121221112211211222122211221112111112111122122111212121122111112111111111111111111", "positions_angstrom": [[6.432, 8.809, 10.234], [9.442, 10.213, 13.752], [0.929, 5.842, 11.147], [5.177, 0.056, 6.948], [10.236, 8.836, 7.334], [8.065, 0.122, 8.648], [4.35, 4.69, 13.354], [9.99, 0.398, 11.095], [6.677, 0.938, 12.32], [1.141, 4.42, 7.728], [4.697, 5.555, 5.768], [2.197, 1.484, 15.158], [0.102, 2.105, 12.887], [2.021, 5.082, 5.363], [1.091, 3.98, 6.162], [1.58, 9.44, 11.012], [5.27, 7.776, 10.804], [6.965, 6.523, 6.911], [0.035, 9.481, 10.472], [4.811, 5.157, 9.494], [1.156, 6.262, 9.568], [5.476, 10.496, 8.511], [8.252, 6.79, 9.377], [4.266, 1.364, 6.549], [8.49, 2.088, 6.919], [3.159, 6.142, 5.894], [2.283, 10.496, 5.578], [6.704, 10.263, 9.548], [1.47, 4.434, 11.66], [2.832, 2.301, 16.377], [3.93, 8.663, 11.079], [9.384, 10.019, 6.538], [2.674, 8.983, 6.092], [4.204, 9.258, 6.669], [2.622, 1.268, 6.562], [8.585, 3.684, 6.575], [8.774, 4.814, 7.755], [2.877, 6.382, 7.481], [2.7, 9.016, 15.041], [6.706, 0.15, 6.342], [2.934, 7.616, 5.21], [1.292, 8.655, 6.923], [10.356, 0.141, 17.895], [8.154, 0.487, 7.07], [1.854, 2.555, 5.983], [9.738, 8.311, 11.177], [3.253, 4.686, 9.361], [5.292, 6.819, 12.128], [5.372, 4.518, 10.886], [9.471, 7.399, 7.142], [5.563, 5.218, 12.407], [7.084, 4.106, 5.984], [7.727, 7.239, 12.08], [9.552, 0.9, 12.66], [6.474, 0.852, 10.702], [4.985, 6.764, 9.564], [10.009, 3.853, 5.729], [5.543, 4.683, 8.132], [6.534, 10.062, 13.144], [9.821, 5.797, 11.298], [8.781, 7.006, 10.94], [7.021, 4.754, 12.929], [2.528, 8.414, 11.886], [2.164, 1.002, 8.121], [7.775, 5.187, 14.346], [2.068, 5.464, 8.544], [2.575, 3.552, 18.376], [3.724, 8.317, 16.065], [5.587, 1.86, 13.04], [8.352, 6.4, 7.774], [6.032, 5.204, 6.658], [10.206, 9.215, 8.915], [9.392, 3.339, 22.146], [1.886, 10.2, 21.527], [2.031, 1.723, 19.992], [7.669, 3.969, 15.378], [9.898, 1.655, 20.161], [2.807, 8.691, 13.446], [3.329, 8.6, 21.975], [2.77, 8.236, 20.094], [6.987, 5.563, 17.514], [3.389, 8.575, 18.277], [9.97, 8.684, 23.79], [5.874, 3.647, 20.71], [1.917, 1.605, 23.452], [3.098, 1.564, 21.789], [6.681, 9.999, 17.77], [4.753, 5.488, 20.699], [9.961, 10.102, 15.935], [4.146, 3.382, 21.942], [8.703, 1.421, 21.941], [0.705, 10.46, 19.749], [5.107, 9.576, 19.089], [6.827, 4.756, 22.686], [5.885, 10.455, 20.836], [0.685, 1.084, 15.315], [9.783, 7.034, 21.904], [7.229, 7.747, 23.717], [5.954, 6.62, 22.765], [3.153, 0.129, 14.968], [9.897, 10.175, 21.65], [1.521, 3.556, 21.652], [1.998, 8.652, 23.606], [6.872, 2.063, 21.403], [5.103, 3.69, 18.754], [0.643, 6.926, 23.365], [1.74, 6.815, 21.667], [1.934, 6.965, 17.934], [3.835, 5.263, 18.687], [2.269, 5.253, 19.975], [1.909, 5.031, 23.675], [6.318, 3.766, 16.865], [2.494, 10.432, 18.316], [5.174, 2.868, 15.468], [8.964, 1.687, 18.29], [6.914, 6.521, 14.746], [8.736, 5.243, 21.906], [0.076, 8.629, 19.697], [0.922, 3.527, 19.592], [1.708, 5.101, 15.271], [0.834, 6.842, 19.693], [3.04, 5.176, 21.966], [0.529, 3.388, 23.346], [2.58, 2.516, 13.952], [8.399, 8.543, 22.312], [9.912, 1.423, 23.634], [3.555, 1.703, 18.362], [10.202, 5.139, 20.296], [4.645, 1.532, 20.14], [7.396, 10.337, 22.31], [3.491, 4.074, 15.139], [9.933, 5.214, 23.687], [7.551, 0.24, 19.436], [5.413, 8.391, 21.528], [7.55, 4.681, 20.139], [4.667, 7.042, 18.363], [3.958, 6.767, 23.027], [4.324, 0.024, 22.213], [8.227, 0.507, 16.626], [7.55, 7.028, 21.123], [7.957, 6.412, 18.978], [7.315, 2.639, 18.041], [7.216, 8.084, 18.126], [0.704, 10.273, 23.24], [9.776, 6.502, 18.168], [9.35, 5.67, 14.35], [7.814, 8.429, 13.954], [1.811, 6.973, 11.91], [1.28, 2.372, 11.067], [9.228, 8.272, 15.676], [3.856, 2.532, 12.001], [1.216, 8.8, 15.618], [5.421, 0.699, 15.048], [0.277, 6.7, 16.208], [5.789, 7.171, 16.481], [0.232, 4.004, 13.956], [6.344, 9.254, 15.777], [3.359, 1.176, 9.797], [5.138, 0.851, 17.24], [8.123, 1.617, 12.504], [10.241, 3.163, 18.038], [4.46, 5.129, 16.571]]}, "structure_after_r2SCAN": {"cell_angstrom": [10.5, 10.5, 29.0], "elements": "O O Si Si Si O O O Si O O Si O O Si O Si O Si Si O O O O O Si O Si O O O O Si O Si Si O O Si O O O O Si O O O O O O Si O O Si O O O O O O Si O Si O Si Si O O O Si Si O O O O O O O Hf O O Hf O Hf O Hf Hf O Hf O Hf Hf O O Hf O O O Hf O O O O O O Hf O O Hf O O Hf O O Hf O Hf O Hf O Hf Hf Hf O Hf O Hf O O O Hf O O O O O O O O O Hf O O Hf O O Dy O Hg O Hg O Dy Dy Dy Hg O Hg O O O O", "tags": "111000111001100110111010000111100000001000100111101011110011111010111000221111211121221112211211222122211221112111112111122122111212121122111112111111111111111111", "positions_angstrom": [[6.448, 8.876, 10.24], [9.544, 10.403, 13.598], [0.941, 5.956, 11.118], [5.177, 0.056, 6.948], [10.236, 8.836, 7.334], [8.065, 0.122, 8.648], [4.433, 4.845, 13.44], [9.916, 0.481, 10.963], [6.731, 1.12, 12.282], [1.141, 4.42, 7.728], [4.697, 5.555, 5.768], [2.286, 1.743, 14.986], [0.213, 2.244, 12.619], [2.021, 5.082, 5.363], [1.091, 3.98, 6.162], [1.565, 9.575, 10.907], [5.274, 7.832, 10.738], [6.965, 6.523, 6.911], [0.001, 9.559, 10.442], [4.823, 5.189, 9.491], [1.164, 6.318, 9.53], [5.476, 10.496, 8.511], [8.255, 6.822, 9.364], [4.266, 1.364, 6.549], [8.49, 2.088, 6.919], [3.159, 6.142, 5.894], [2.283, 10.496, 5.578], [6.711, 10.321, 9.553], [1.517, 4.564, 11.627], [2.8, 2.537, 16.262], [3.913, 8.723, 10.9], [9.384, 10.019, 6.538], [2.674, 8.983, 6.092], [4.204, 9.258, 6.669], [2.622, 1.268, 6.562], [8.585, 3.684, 6.575], [8.774, 4.814, 7.755], [2.877, 6.382, 7.481], [2.839, 9.304, 14.827], [6.706, 0.15, 6.342], [2.934, 7.616, 5.21], [1.292, 8.655, 6.923], [10.474, 0.455, 17.695], [8.154, 0.487, 7.07], [1.854, 2.555, 5.983], [9.742, 8.384, 11.197], [3.26, 4.714, 9.368], [5.257, 6.914, 12.079], [5.356, 4.577, 10.906], [9.471, 7.399, 7.142], [5.564, 5.325, 12.407], [7.084, 4.106, 5.984], [7.712, 7.327, 12.025], [9.603, 1.074, 12.486], [6.487, 0.954, 10.673], [5.032, 6.794, 9.509], [10.009, 3.853, 5.729], [5.543, 4.683, 8.132], [6.631, 10.239, 13.1], [9.836, 5.874, 11.277], [8.784, 7.071, 10.916], [7.047, 4.891, 12.878], [2.528, 8.545, 11.735], [2.164, 1.002, 8.121], [7.814, 5.329, 14.276], [2.068, 5.464, 8.544], [2.766, 3.964, 18.17], [3.953, 8.644, 15.768], [5.635, 2.014, 13.049], [8.352, 6.4, 7.774], [6.032, 5.204, 6.658], [10.206, 9.215, 8.915], [9.498, 3.707, 21.963], [1.992, 10.568, 21.344], [2.102, 2.128, 19.758], [7.637, 4.128, 15.314], [9.981, 2.022, 19.908], [2.831, 8.963, 13.254], [3.435, 8.968, 21.793], [2.928, 8.634, 19.845], [7.117, 5.764, 17.465], [3.298, 8.851, 17.928], [10.077, 9.051, 23.608], [6.052, 4.055, 20.711], [2.023, 1.973, 23.269], [3.204, 1.931, 21.606], [7.269, 10.074, 17.607], [4.909, 5.894, 20.586], [10.133, 10.343, 15.72], [4.252, 3.75, 21.759], [8.81, 1.788, 21.758], [0.806, 10.79, 19.582], [5.187, 10.124, 18.2], [6.934, 5.124, 22.504], [6.03, 10.814, 20.717], [0.769, 1.35, 15.047], [9.889, 7.401, 21.722], [7.336, 8.114, 23.534], [6.06, 6.988, 22.582], [3.275, 0.419, 14.773], [10.003, 10.543, 21.468], [1.628, 3.923, 21.47], [2.104, 9.019, 23.423], [6.909, 2.344, 21.224], [5.291, 3.974, 18.77], [0.749, 7.294, 23.183], [1.846, 7.183, 21.484], [1.966, 7.345, 17.679], [4.064, 5.568, 18.614], [2.395, 5.639, 19.772], [2.015, 5.398, 23.492], [6.398, 3.896, 16.848], [2.553, 10.759, 18.149], [5.288, 2.581, 15.965], [9.249, 2.108, 18.013], [7.076, 6.719, 14.671], [8.843, 5.611, 21.724], [0.139, 8.972, 19.503], [1.089, 3.947, 19.396], [1.781, 5.404, 15.109], [0.954, 7.221, 19.511], [3.146, 5.544, 21.784], [0.635, 3.756, 23.164], [2.67, 2.832, 13.846], [8.505, 8.911, 22.129], [10.019, 1.791, 23.451], [3.58, 2.066, 18.23], [10.26, 5.53, 20.058], [4.648, 1.682, 19.934], [7.502, 10.704, 22.127], [3.414, 4.379, 15.147], [10.039, 5.582, 23.504], [7.674, 0.323, 19.41], [5.52, 8.759, 21.346], [7.746, 4.905, 20.02], [4.692, 7.43, 18.187], [4.065, 7.134, 22.844], [4.431, 0.392, 22.031], [8.415, 0.785, 16.386], [7.654, 7.327, 20.95], [8.227, 6.548, 18.852], [7.474, 2.766, 17.964], [7.468, 8.202, 18.068], [0.811, 10.641, 23.057], [9.973, 6.778, 17.94], [9.43, 5.731, 14.276], [7.942, 8.605, 13.822], [1.79, 7.122, 11.867], [1.422, 2.57, 10.803], [9.406, 8.506, 15.503], [3.859, 2.472, 11.985], [1.409, 9.104, 15.519], [5.57, 0.736, 15.027], [0.411, 6.945, 16.008], [5.952, 7.366, 16.41], [0.043, 4.085, 13.637], [6.617, 9.377, 15.682], [3.467, 1.121, 9.749], [5.22, 0.659, 17.512], [8.176, 1.82, 12.42], [10.458, 3.605, 17.777], [4.631, 5.296, 16.482]]}, "notes_on_the_results": {"known_limit": "Where our DFT code holds a lanthanide's 4f shell in the core, it uses pslibrary's PAW files with an added f projector. That projector was set by agreement with VASP, so a repeat in VASP isn't wholly independent. "}, "run_times": ["melt and quench of 2 cells with the learned potential PET-MAD, 64 runs (162 atoms): 2,277 to 5,205 s each on 4 vCPUs (AMD EPYC, Intel Xeon).", "r²SCAN relaxation in our DFT code, 122 runs (162 atoms): 187 to 1,549 s each on 16 vCPUs (AMD EPYC, Intel Xeon).", "HSE06 single point in our DFT code, 3 runs (162 atoms): 560 to 1,473 s each on 16 vCPUs (AMD EPYC, Intel Xeon)."]}